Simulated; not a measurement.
{"formula": "Zr2CoN", "space_group": "Cmcm", "property": "orbital make-up of the electronic states", "method": {"name": "r²SCAN, with Löwdin's projections of the states", "program": "our DFT code", "known_error": "In our tests on 61 crystals, our DFT code and VASP agreed within 0.05 eV on a centre and 1 point on a share nine times in ten, but another choice of orbitals often changes a share by 10 to 60% of itself, and typically moves a centre by 0.1 eV, or by 0.3 for an early metal's d and 0.7 for a metal's p."}, "notes": ["Our DFT code projects the states on free atoms' orbitals, made orthogonal by Löwdin's method, and our own script averages over energy, so counts and shares are approximate.", "A shell's centre is the mean energy of the middle 80% of its filled states, over all its element's atoms, and its marks are the means around their 10% and 90% points. Its count includes its share of the bonds, so a formally empty shell has one too.", "What a shell has below the lowest energy that is counted, as in the 2s bands of N, O and F, is left out, so its count can be short.", "Energies are from the Fermi level, and states are counted down to −12 eV. A shell may have gaps between its marks, so its centre is a mean and needn't be a level. Weight in a distant band can pull a mark far out, and the centre too.", "Densities of states are of both spins, and are converged to about 5%, except beside narrow peaks and in dips. Those at the Fermi level are averaged over about 0.1 eV, so beside a steep edge they take in its tail.", "The rest of the states lies in shells that aren't named, such as most elements' outer s, or in no orbital, as between the atoms. Most metals' empty p shells aren't projected on, so their neighbours' counts and shares take in part of that weight.", "The remaining notes are on the crystal's structure and ground state.", "r²SCAN can give a metal moments that are too large, or that the real one lacks, and can choose the wrong order."], "values": {"filled_shells": {"Zr 4d": {"electrons_per_atom": 2.8, "centre_eV": -2.95, "lower_mark_eV": -5.6, "upper_mark_eV": -0.6}, "Co 3d": {"electrons_per_atom": 7.9, "centre_eV": -2.32, "lower_mark_eV": -3.7, "upper_mark_eV": -0.9}, "N 2p": {"electrons_per_atom": 4.1, "centre_eV": -5.06, "lower_mark_eV": -6.3, "upper_mark_eV": -3.7}}, "states_at_the_fermi_level_per_eV_per_atom": 0.41, "mean_states_per_eV_per_atom_in_ranges_from_the_fermi_level": {"−1.5 to 0 eV": 0.65, "−0.3 to 0 eV": 0.44, "0 to 0.3 eV": 0.46, "0 to 1.5 eV": 0.63}, "shares_at_the_fermi_level_percent": {"Zr 4d": 57, "Co 3d": 28, "N 2p": 6, "the rest": 9}, "states_at_the_fermi_level_per_eV_per_atom_of_its_element": {"Zr 4d": 0.46, "Co 3d": 0.45, "N 2p": 0.096}}, "structure": {"cell": {"a": 3.381, "b": 20.344, "c": 3.349}, "sites": [["Zr", "4c", 0, 0.0845, 0.25], ["Zr", "4c", 0, 0.3035, 0.25], ["Co", "4c", 0, 0.4605, 0.25], ["N", "4c", 0, 0.1947, 0.25]], "relaxed_in": "r²SCAN", "starting_structure": "a calculated one from the Alexandria database"}, "ground_state": {"method": "r²SCAN", "program": "our DFT code", "energy_above_hull_meV_per_atom": 86, "magnetic_order": "antiferromagnetic"}, "notes_on_the_results": {"notes": ["Within 1.5 eV of the Fermi level the density of states, per eV and atom and averaged over about 0.1 eV, is highest (0.97) at −1.40 eV. Within 1.5 eV of the Fermi level it is lowest (0.39) at −0.05 eV."]}, "run_times": {"this_property": ["Our DFT code, r²SCAN single point with density of states (16 atoms, 264 k-points, 1,400-point k-mesh for the density of states, spin-polarised): 93 s on 16 vCPUs (AMD EPYC)."]}}